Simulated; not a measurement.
{"formula": "Ti6NbNi5", "space_group": "Cmmm", "property": "magnetic ground state among collinear orders", "method": {"name": "r²SCAN", "program": "dft", "known_error": "On metals of V to Ni other than oxides and halides in our tests, it told rightly whether a magnet has a net moment or is an antiferromagnet in 82 of 96, made strong magnets' net moments 14% too large on average, and gave moments to 13 of 22 that have no magnetic order. Its competing phases and elements may have used any of our builds. Put on one zero, their energies agreed within 0.13 meV per atom in nine of ten, but about one magnetic run in fifty ended in another state."}, "notes": ["The moments are spins alone, and a site's is that within a sphere whose radius is about 0.4 of its atom's shortest bond.", "A label such as Ti1 counts that element's sites, in the structure's order.", "Plain r²SCAN's moments in the antiferromagnetic metals that we tested were about right where the measured ones are large, but 1 to 2 μB too high where those are about 2 μB or less. Plain r²SCAN also gives moments, small or large, to many metals that have no magnetic order."], "caution": "Some of these results are doubtful; see the notes after them.", "values": {"magnetic_order": "antiferromagnetic", "kind_of_order_is_decided_in_this_method": true, "net_moment_μB_per_formula_unit": 0.0, "site_moments_μB": {"Ti1": [0.09, -0.09], "Ti2": [0.06, -0.06], "Ni1": [0.08, -0.08], "Ni2": [0.39, -0.39], "Ni3": [0.07, -0.07]}, "list_of_orders": [{"order": "the ground state's order (spins opposed in all of the Ni2–Ni2 pairs at 2.92 Å and none at 6.13 Å)", "energy_meV_per_magnetic_atom": -7.3}, {"order": "spins opposed in all of the Ni2–Ni2 pairs at 2.92 Å and half at 6.13 Å", "energy_meV_per_magnetic_atom": -5.0}, {"order": "spins opposed in none of the Ni2–Ni2 pairs at 2.92 Å, all of the Ni1–Ni3 pairs at 3.02 Å, none of the Ni1–Ni2 pairs at 4.33 Å and none of the Ni2–Ni2 pairs at 6.13 Å", "energy_meV_per_magnetic_atom": 0}]}, "structure": {"cell": {"a": 4.287, "b": 12.775, "c": 6.107}, "sites": [["Ti", "4k", 0, 0, 0.258], ["Ti", "8n", 0, 0.3309, 0.254], ["Nb", "2b", 0.5, 0, 0], ["Ni", "2c", 0.5, 0, 0.5], ["Ni", "4i", 0, 0.1714, 0], ["Ni", "4j", 0, 0.1677, 0.5]], "relaxed_in": "r²SCAN", "starting_structure": "a calculated one from the Alexandria database"}, "ground_state": {"method": "r²SCAN", "program": "dft", "energy_above_hull_meV_per_atom": 73}, "notes_on_the_results": {"notes": ["By their coarse meshes of k-points, the list's energies can be several meV off.", "Spins are opposed in all of the Ni2–Ni2 pairs at 2.94 Å. The spins form alternating (100) layers, 2.1 Å apart. DFT often gives a metal weak moments that the real one lacks, so this one's may not be real.", "This is the lowest state found from 31 collinear starts. The list's distances and energies, per magnetic atom, are from rougher runs with fewer k-points, on the structure relaxed from parallel spins. With the two compared states relaxed and with the full k-points, this state lies 6.7 meV per magnetic atom below parallel spins. The list leaves out further states, from +1.7 up. The atoms that count as magnetic here are 2/5 of the Ni."]}}